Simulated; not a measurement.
{"formula": "CrAsSe4", "space_group": "C2/m", "property": "lattice thermal conductivity", "of": {"temperature_K": 300}, "method": {"name": "the phonons' Boltzmann equation with three-phonon, four-phonon and isotope scattering but none by electrons or spins, and wave-like tunnelling between branches, on forces from r²SCAN+rVV10", "program": "The DFT code, phono3py 4.13 and FourPhonon 1.3, with our own scripts for the force constants", "known_error": "In our test on six metals, against the lattice's part in published calculations that have the electrons' scattering, three came within 15% and three were about 2 to 4 times too high, and four carbides and nitrides that we checked for their high values were 4 to 9 times too high."}, "notes": ["The crystal is taken as perfectly ordered, and any mixing of its elements on one kind of site, as in a solid solution, would usually lower the conductivity, and greatly if their masses differ widely.", "The conductivity is a mean over directions, for the perfect lattice as it is at 0 K, whether or not that survives to this temperature.", "The force constants were fitted to the forces in 244 randomly displaced supercells, without the long-range forces of Born charges, which need a gap.", "Across weak bonds the value is the least sure: in three layered crystals, other random supercells moved it by 11 to 24%, and the ratio of the best direction to the worst by up to 37%.", "The forces are those of the ferromagnetic state that was calculated, at 0 K. Heat that the spins carry is left out, and so is their scattering of phonons. That scattering would lower the lattice's part, above all where the spins are disordered.", "The strongest bonds set the cubic forces' share, which says little of a loosely held atom.", "The carriers' medians are weighted by the heat that each mode carries, and that of the free path needn't be the product of the other two. These medians follow whichever modes still carry the heat, so more scattering can raise them.", "The carriers' speed along a direction is only its part that way, and the figures that name no direction are of the mean.", "Branches are counted from the lowest at each wavevector.", "The phonons' mesh has 2,090 wavevectors, and a listed mode's share of the heat is that of all its equivalent wavevectors together. The modes nearest Γ also stand for the longer waves that the mesh misses, so their shares, and those of the lowest frequencies, depend on the mesh.", "Tunnelling between branches is in the conductivity, and is left out of the shares of the heat and of the medians.", "The grains' walls are taken to scatter every phonon. The values by axis within one grain include tunnelling.", "An element's sites are numbered in the order in which the structure lists them.", "The heat capacity and the diffusivity too are the vibrations' alone.", "The supercells' electrons are smeared by 0.2 eV, which weakens any anomaly that comes from the Fermi surface.", "Wavevectors q are in the reciprocal axes of the conventional cell.", "The remaining notes are on the crystal's structure and ground state.", "Without a U, r²SCAN+rVV10 can turn an insulating sulfide or selenide with moments into a metal, as r²SCAN did GaV₄S₈ in our tests, though most such metals had no gap in HSE06 either.", "r²SCAN+rVV10 can give a metal moments that are too large, or that the real one lacks, and can choose the wrong order."], "caution": "The crystal's structure or ground state is in some doubt; see the notes after the results.", "values": {"conductivity_W_per_m_K": 6.1, "conductivity_by_axis_W_per_m_K": {"a": 3.0, "b": 7.5, "c": 9.7}, "principal_conductivities_W_per_m_K": [1.1, 7.5, 9.7], "isotopically_pure_conductivity_W_per_m_K": 6.2, "conductivity_in_100_nm_grains_W_per_m_K": 4.4, "conductivity_by_axis_within_one_100_nm_grain_W_per_m_K": {"a": 2.0, "b": 5.8, "c": 6.7}, "frequency_below_which_heat_is_carried_in_100_nm_grains_cm-1": {"50%": 65, "90%": 128}, "percent_of_heat_by_the_lowest_three_branches_in_100_nm_grains": 67, "lattice_thermal_diffusivity_mm2_per_s": 3.4, "isochoric_heat_capacity_MJ_per_m3_K": 1.8, "heat_carriers": {"median_free_path_nm": 25, "median_speed_km_per_s": 2.2, "median_lifetime_ps": 10, "percent_of_heat_capacity_that_carries_half_the_heat": 3.5}, "heat_carriers_along_the_best_direction": {"median_speed_km_per_s": 2.1, "median_lifetime_ps": 11, "percent_of_heat_capacity_that_carries_half_the_heat": 1.7}, "heat_carriers_along_the_worst_direction": {"median_speed_km_per_s": 1.1, "median_lifetime_ps": 28, "percent_of_heat_capacity_that_carries_half_the_heat": 0.24}, "frequency_below_which_heat_is_carried_cm-1": {"50%": 55, "90%": 117}, "percent_of_heat_by_frequency_cm-1": {"0 to 20": 9, "20 to 40": 22, "40 to 60": 22, "60 to 80": 18, "80 to 100": 13, "100 to 120": 7, "120 to 140": 3, "140 to 160": 2, "over 160": 4}, "percent_of_heat_by_branch": {"1": 17, "2": 24, "3": 32, "4": 9, "5": 8, "6": 3, "7 to 18": 6}, "modes_that_carry_the_most_heat": [{"branch": 3, "at": "q = (0, 0, 1/11)", "equivalent_wavevectors": 2, "frequency_cm-1": 22, "speed_km_per_s": 4.6, "lifetime_ps": 85, "percent_of_heat": 1.7}, {"branch": 3, "at": "q = (1/5, 0, −1/11)", "equivalent_wavevectors": 2, "frequency_cm-1": 24, "speed_km_per_s": 4.6, "lifetime_ps": 60, "percent_of_heat": 1.3}, {"branch": 2, "at": "q = (1/5, 1/19, 0)", "equivalent_wavevectors": 4, "frequency_cm-1": 16, "speed_km_per_s": 2.9, "lifetime_ps": 82, "percent_of_heat": 1.1}, {"branch": 3, "at": "q = (1/5, 1/19, −1/11)", "equivalent_wavevectors": 4, "frequency_cm-1": 32, "speed_km_per_s": 4.5, "lifetime_ps": 33, "percent_of_heat": 1.1}, {"branch": 2, "at": "q = (1/5, 0, −1/11)", "equivalent_wavevectors": 2, "frequency_cm-1": 13, "speed_km_per_s": 2.6, "lifetime_ps": 150, "percent_of_heat": 1.0}, {"branch": 3, "at": "q = (0, 1/19, 1/11)", "equivalent_wavevectors": 4, "frequency_cm-1": 33, "speed_km_per_s": 4.5, "lifetime_ps": 26, "percent_of_heat": 0.9}, {"branch": 2, "at": "q = (0, 1/19, 0)", "equivalent_wavevectors": 2, "frequency_cm-1": 15, "speed_km_per_s": 2.9, "lifetime_ps": 98, "percent_of_heat": 0.8}, {"branch": 3, "at": "q = (1/5, 0, 0)", "equivalent_wavevectors": 2, "frequency_cm-1": 14, "speed_km_per_s": 2.3, "lifetime_ps": 150, "percent_of_heat": 0.8}], "heat_capacity_weighted_anharmonic_linewidth_percent_of_frequency": 1.2, "cubic_forces_at_classical_thermal_displacements_percent_of_harmonic": 20, "four_phonon_percent_of_heat_carrying_phonons_scattering": 6, "tunnelling_percent_of_conductivity": 1}, "structure": {"cell": {"a": 13.144, "b": 3.542, "c": 6.365, "beta": 117.61}, "sites": [["Cr", "2a", 0, 0, 0], ["As", "2d", 0, 0.5, 0.5], ["Se", "4i", 0.1265, 0, 0.8033], ["Se", "4i", 0.3791, 0, 0.7179]], "relaxed_in": "r²SCAN+rVV10", "starting_structure": "a calculated one from the Alexandria database"}, "ground_state": {"method": "r²SCAN+rVV10", "program": "dft", "energy_above_hull_meV_per_atom": 56, "magnetic_order": "ferromagnetic", "kind_of_order_is_decided_in_this_method": false}, "notes_on_the_results": {"notes": ["The direction of the lowest principal value lies along the normal to b and c.", "In r²SCAN+rVV10 the crystal has no gap, or one of under 0.1 eV. Heat that electrons carry, which is most of a good metal's, is left out, and so is their scattering of phonons. In our test, InAs, InSb and black phosphorus, whose calculated gaps are under 0.1 eV, came within 13% of their measured conductivities. Cu, TiC and θ-TaN came within 15% of the lattice's part in published calculations that have that scattering, but W was 4 times as high. Al was about 2 to 3.5 times as high as published even without it. TiN, HfN, TaC and NbC, which were checked for their high values, were 4 to 9 times as high as published lattice parts.", "The conductivity would be 7% higher without four-phonon scattering, and 6% lower in the relaxation-time approximation.", "Our own correction for the longest sound waves, which phono3py's mesh samples poorly, gives 6% of the conductivity.", "By the fitted force constants, the lowest optical mode at Γ is 85 cm⁻¹, moving the atoms mostly along b, with 51% of its kinetic energy on Se (37% on Se2 and 13% on Se1), 39% on As and 10% on Cr; and the lowest mode of the waves that double the cell, at the zone-boundary point q = (1, 0, 0), is 25 cm⁻¹, moving the atoms mostly along b, with 68% of its kinetic energy on Se (35% on Se1 and 32% on Se2), 22% on As and 11% on Cr. Under 40 cm⁻¹ the fit can be off by tens of cm⁻¹, and can hide a weak instability. A mode can be low because its atoms are heavy, so these shares needn't show which atom is held most loosely.", "A separate calculation of its harmonic spectrum, by frozen waves, found no imaginary mode at its own wavevectors.", "The remaining notes are on the crystal's structure and ground state.", "The magnetic order is undecided, since the lowest states are too close to rank with confidence."]}, "run_times": {"this_property": ["Drawing of randomly displaced supercells: 1 s on 4 vCPUs (Intel Xeon).", "r²SCAN+rVV10 single point, 248 runs (spin-polarised): from 12 s (18 atoms, 36 k-points) to 79 s (30 atoms, 60 k-points) on 16 vCPUs, summing to 2.5 h.", "phono3py and FourPhonon, phonon Boltzmann transport with three-phonon scattering and randomly sampled four-phonon processes, after a fit of force constants to given forces (6 atoms, 2,090 three-phonon q-points): 6.2 min on 16 vCPUs (AMD EPYC).", "Together these used 42 vCPU-hours."]}}